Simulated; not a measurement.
{"formula": "Sr4AlNbO8", "space_group": "P2_1/c", "property": "infrared spectrum", "method": {"name": "r²SCAN, from the harmonic vibrations at Γ and the Born charges", "program": "dft", "known_error": "In our tests of r²SCAN on 200 measured infrared and Raman lines of 41 crystals, half of the frequencies were within 1.6% and nine in ten within 7%, soft ones worst, but no intensity was compared with a measurement."}, "notes": ["By symmetry, the optical modes are 42Ag + 42Bg, seen in Raman spectra alone; and 41Au + 40Bu, seen in infrared spectra alone.", "Only a few kinds of bond are examined in naming a mode's motion, so it may also stretch others.", "The lines are at their harmonic, transverse frequencies. Stability away from Γ wasn't calculated. Intensities are areas, averaged over directions and for a mole of the formula as it's written. A relative one has the largest as 100, and is null where symmetry forbids the line. Brackets give the direction of the field that is absorbed. Only the main shares of the kinetic energy are given.", "The remaining notes are on the crystal's structure and ground state.", "In a wide-gap oxide of Ti, V, Nb, Ta, Mo or W, the gap in r²SCAN is typically 0 to 15% below the measured edge of absorption, by our tests."], "values": {"infrared_active_lines": 81, "strongest_line_cm-1": 653, "its_intensity_km_per_mol": 1463, "total_intensity_km_per_mol": 11955, "highest_polar_longitudinal_frequency_cm-1": 815, "lines": [{"frequency_cm-1": 40, "symmetry": "Bg", "relative_intensity": null, "raman_active": true, "kinetic_energy": "Sr 86%"}, {"frequency_cm-1": 41, "symmetry": "Ag", "relative_intensity": null, "raman_active": true, "kinetic_energy": "Sr 63%, O 23%"}, {"frequency_cm-1": 48, "symmetry": "Bu (⊥ b)", "relative_intensity": 17, "raman_active": false, "kinetic_energy": "Sr 86%"}, {"frequency_cm-1": 49, "symmetry": "Au (∥ b)", "relative_intensity": 2, "raman_active": false, "kinetic_energy": "O 48%, Sr 47%"}, {"frequency_cm-1": 57, "symmetry": "Ag", "relative_intensity": null, "raman_active": true, "kinetic_energy": "O 47%, Sr 41%"}, {"frequency_cm-1": 63, "symmetry": "Bg", "relative_intensity": null, "raman_active": true, "kinetic_energy": "Sr 56%, O 31%"}, {"frequency_cm-1": 63, "symmetry": "Bu (⊥ b)", "relative_intensity": 0, "raman_active": false, "kinetic_energy": "Sr 72%, O 18%"}, {"frequency_cm-1": 64, "symmetry": "Au (∥ b)", "relative_intensity": 0, "raman_active": false, "kinetic_energy": "Sr 85%"}, {"frequency_cm-1": 70, "symmetry": "Ag", "relative_intensity": null, "raman_active": true, "kinetic_energy": "Sr 77%, O 19%"}, {"frequency_cm-1": 71, "symmetry": "Bg", "relative_intensity": null, "raman_active": true, "kinetic_energy": "Sr 72%, O 24%"}, {"frequency_cm-1": 76, "symmetry": "Au (∥ b)", "relative_intensity": 4, "raman_active": false, "kinetic_energy": "Sr 51%, O 44%"}, {"frequency_cm-1": 81, "symmetry": "Ag", "relative_intensity": null, "raman_active": true, "kinetic_energy": "Sr 75%, O 19%"}, {"frequency_cm-1": 83, "symmetry": "Bg", "relative_intensity": null, "raman_active": true, "kinetic_energy": "Sr 58%, O 31%"}, {"frequency_cm-1": 90, "symmetry": "Bg", "relative_intensity": null, "raman_active": true, "kinetic_energy": "Sr 81%, O 15%"}, {"frequency_cm-1": 91, "symmetry": "Au (∥ b)", "relative_intensity": 1, "raman_active": false, "kinetic_energy": "Sr 85%"}, {"frequency_cm-1": 91, "symmetry": "Ag", "relative_intensity": null, "raman_active": true, "kinetic_energy": "Sr 78%, O 17%"}, {"frequency_cm-1": 93, "symmetry": "Bu (⊥ b)", "relative_intensity": 1, "raman_active": false, "kinetic_energy": "Sr 73%, O 17%"}, {"frequency_cm-1": 95, "symmetry": "Bu (⊥ b)", "relative_intensity": 0, "raman_active": false, "kinetic_energy": "Sr 62%, O 24%"}, {"frequency_cm-1": 96, "symmetry": "Bg", "relative_intensity": null, "raman_active": true, "kinetic_energy": "Sr 77%"}, {"frequency_cm-1": 99, "symmetry": "Au (∥ b)", "relative_intensity": 0, "raman_active": false, "kinetic_energy": "Sr 78%"}, {"frequency_cm-1": 99, "symmetry": "Bu (⊥ b)", "relative_intensity": 13, "raman_active": false, "kinetic_energy": "Sr 62%, O 31%"}, {"frequency_cm-1": 100, "symmetry": "Ag", "relative_intensity": null, "raman_active": true, "kinetic_energy": "Sr 86%"}, {"frequency_cm-1": 103, "symmetry": "Au (∥ b)", "relative_intensity": 0, "raman_active": false, "kinetic_energy": "Sr 88%"}, {"frequency_cm-1": 107, "symmetry": "Bg", "relative_intensity": null, "raman_active": true, "kinetic_energy": "Sr 58%, O 27%"}, {"frequency_cm-1": 110, "symmetry": "Ag", "relative_intensity": null, "raman_active": true, "kinetic_energy": "Sr 65%, O 31%"}, {"frequency_cm-1": 111, "symmetry": "Ag", "relative_intensity": null, "raman_active": true, "kinetic_energy": "Sr 77%, O 20%"}, {"frequency_cm-1": 113, "symmetry": "Bg", "relative_intensity": null, "raman_active": true, "kinetic_energy": "Sr 72%"}, {"frequency_cm-1": 116, "symmetry": "Bu (⊥ b)", "relative_intensity": 3, "raman_active": false, "kinetic_energy": "Sr 83%"}, {"frequency_cm-1": 116, "symmetry": "Au (∥ b)", "relative_intensity": 0, "raman_active": false, "kinetic_energy": "Sr 75%, O 21%"}, {"frequency_cm-1": 117, "symmetry": "Bg", "relative_intensity": null, "raman_active": true, "kinetic_energy": "Sr 82%"}, {"frequency_cm-1": 118, "symmetry": "Au (∥ b)", "relative_intensity": 0, "raman_active": false, "kinetic_energy": "Sr 58%, O 27%"}, {"frequency_cm-1": 118, "symmetry": "Ag", "relative_intensity": null, "raman_active": true, "kinetic_energy": "Sr 76%"}, {"frequency_cm-1": 123, "symmetry": "Ag", "relative_intensity": null, "raman_active": true, "kinetic_energy": "Sr 73%, O 23%"}, {"frequency_cm-1": 124, "symmetry": "Bu (⊥ b)", "relative_intensity": 4, "raman_active": false, "kinetic_energy": "Sr 87%"}, {"frequency_cm-1": 128, "symmetry": "Bg", "relative_intensity": null, "raman_active": true, "kinetic_energy": "Sr 73%, O 18%"}, {"frequency_cm-1": 133, "symmetry": "Au (∥ b)", "relative_intensity": 0, "raman_active": false, "kinetic_energy": "Sr 51%, O 47%"}, {"frequency_cm-1": 133, "symmetry": "Ag", "relative_intensity": null, "raman_active": true, "kinetic_energy": "Sr 60%, O 29%"}, {"frequency_cm-1": 135, "symmetry": "Au (∥ b)", "relative_intensity": 0, "raman_active": false, "kinetic_energy": "Sr 80%"}, {"frequency_cm-1": 136, "symmetry": "Bu (⊥ b)", "relative_intensity": 1, "raman_active": false, "kinetic_energy": "Sr 89%"}, {"frequency_cm-1": 138, "symmetry": "Bg", "relative_intensity": null, "raman_active": true, "kinetic_energy": "Sr 77%, O 17%"}, {"frequency_cm-1": 141, "symmetry": "Ag", "relative_intensity": null, "raman_active": true, "kinetic_energy": "Sr 53%, O 38%"}, {"frequency_cm-1": 143, "symmetry": "Au (∥ b)", "relative_intensity": 8, "raman_active": false, "kinetic_energy": "Sr 72%, O 15%"}, {"frequency_cm-1": 147, "symmetry": "Bg", "relative_intensity": null, "raman_active": true, "kinetic_energy": "Sr 86%"}, {"frequency_cm-1": 147, "symmetry": "Ag", "relative_intensity": null, "raman_active": true, "kinetic_energy": "Sr 59%, O 34%"}, {"frequency_cm-1": 151, "symmetry": "Au (∥ b)", "relative_intensity": 7, "raman_active": false, "kinetic_energy": "Sr 69%, O 21%"}, {"frequency_cm-1": 151, "symmetry": "Bu (⊥ b)", "relative_intensity": 2, "raman_active": false, "kinetic_energy": "Sr 84%"}, {"frequency_cm-1": 153, "symmetry": "Au (∥ b)", "relative_intensity": 20, "raman_active": false, "kinetic_energy": "O 50%, Sr 46%"}, {"frequency_cm-1": 154, "symmetry": "Bu (⊥ b)", "relative_intensity": 0, "raman_active": false, "kinetic_energy": "Sr 75%, O 21%"}, {"frequency_cm-1": 159, "symmetry": "Ag", "relative_intensity": null, "raman_active": true, "kinetic_energy": "Sr 64%, O 28%"}, {"frequency_cm-1": 164, "symmetry": "Bu (⊥ b)", "relative_intensity": 0, "raman_active": false, "kinetic_energy": "O 57%, Sr 33%"}, {"frequency_cm-1": 169, "symmetry": "Bg", "relative_intensity": null, "raman_active": true, "kinetic_energy": "Sr 66%, O 29%"}, {"frequency_cm-1": 169, "symmetry": "Bu (⊥ b)", "relative_intensity": 33, "raman_active": false, "kinetic_energy": "O 54%, Sr 36%"}, {"frequency_cm-1": 172, "symmetry": "Ag", "relative_intensity": null, "raman_active": true, "kinetic_energy": "Sr 47%, O 33%, Nb 15%"}, {"frequency_cm-1": 173, "symmetry": "Bg", "relative_intensity": null, "raman_active": true, "kinetic_energy": "O 58%, Sr 36%"}, {"frequency_cm-1": 174, "symmetry": "Au (∥ b)", "relative_intensity": 7, "raman_active": false, "kinetic_energy": "Sr 52%, O 34%"}, {"frequency_cm-1": 176, "symmetry": "Bu (⊥ b)", "relative_intensity": 3, "raman_active": false, "kinetic_energy": "O 59%, Sr 35%"}, {"frequency_cm-1": 182, "symmetry": "Bu (⊥ b)", "relative_intensity": 16, "raman_active": false, "kinetic_energy": "O 61%, Sr 30%"}, {"frequency_cm-1": 185, "symmetry": "Ag", "relative_intensity": null, "raman_active": true, "kinetic_energy": "O 49%, Sr 44%"}, {"frequency_cm-1": 186, "symmetry": "Bg", "relative_intensity": null, "raman_active": true, "kinetic_energy": "O 49%, Sr 33%, Nb 16%"}, {"frequency_cm-1": 189, "symmetry": "Au (∥ b)", "relative_intensity": 6, "raman_active": false, "kinetic_energy": "Sr 54%, O 43%"}, {"frequency_cm-1": 191, "symmetry": "Bg", "relative_intensity": null, "raman_active": true, "kinetic_energy": "O 51%, Nb 24%, Sr 23%"}, {"frequency_cm-1": 195, "symmetry": "Bu (⊥ b)", "relative_intensity": 6, "raman_active": false, "kinetic_energy": "O 57%, Sr 22%, Nb 19%"}, {"frequency_cm-1": 199, "symmetry": "Bg", "relative_intensity": null, "raman_active": true, "kinetic_energy": "O 62%, Sr 24%"}, {"frequency_cm-1": 202, "symmetry": "Au (∥ b)", "relative_intensity": 5, "raman_active": false, "kinetic_energy": "O 62%, Sr 17%"}, {"frequency_cm-1": 207, "symmetry": "Bu (⊥ b)", "relative_intensity": 6, "raman_active": false, "kinetic_energy": "Sr 53%, O 30%, Nb 17%"}, {"frequency_cm-1": 208, "symmetry": "Ag", "relative_intensity": null, "raman_active": true, "kinetic_energy": "O 62%, Sr 15%"}, {"frequency_cm-1": 209, "symmetry": "Ag", "relative_intensity": null, "raman_active": true, "kinetic_energy": "O 64%, Sr 18%, Nb 17%"}, {"frequency_cm-1": 212, "symmetry": "Au (∥ b)", "relative_intensity": 0, "raman_active": false, "kinetic_energy": "O 65%, Nb 20%"}, {"frequency_cm-1": 216, "symmetry": "Au (∥ b)", "relative_intensity": 30, "raman_active": false, "kinetic_energy": "O 82%"}, {"frequency_cm-1": 217, "symmetry": "Bu (⊥ b)", "relative_intensity": 5, "raman_active": false, "kinetic_energy": "O 80%"}, {"frequency_cm-1": 218, "symmetry": "Ag", "relative_intensity": null, "raman_active": true, "kinetic_energy": "O 61%, Nb 27%"}, {"frequency_cm-1": 219, "symmetry": "Bg", "relative_intensity": null, "raman_active": true, "kinetic_energy": "O 68%, Sr 18%"}, {"frequency_cm-1": 223, "symmetry": "Au (∥ b)", "relative_intensity": 40, "raman_active": false, "kinetic_energy": "O 48%, Sr 33%"}, {"frequency_cm-1": 224, "symmetry": "Bg", "relative_intensity": null, "raman_active": true, "kinetic_energy": "O 82%"}, {"frequency_cm-1": 225, "symmetry": "Bu (⊥ b)", "relative_intensity": 3, "raman_active": false, "kinetic_energy": "O 62%, Sr 26%"}, {"frequency_cm-1": 228, "symmetry": "Ag", "relative_intensity": null, "raman_active": true, "kinetic_energy": "O 45%, Sr 44%"}, {"frequency_cm-1": 229, "symmetry": "Bg", "relative_intensity": null, "raman_active": true, "kinetic_energy": "O 80%"}, {"frequency_cm-1": 232, "symmetry": "Bg", "relative_intensity": null, "raman_active": true, "kinetic_energy": "Sr 53%, O 30%"}, {"frequency_cm-1": 239, "symmetry": "Bu (⊥ b)", "relative_intensity": 2, "raman_active": false, "kinetic_energy": "O 68%, Sr 16%"}, {"frequency_cm-1": 239, "symmetry": "Au (∥ b)", "relative_intensity": 4, "raman_active": false, "kinetic_energy": "O 76%, Nb 16%"}, {"frequency_cm-1": 241, "symmetry": "Ag", "relative_intensity": null, "raman_active": true, "kinetic_energy": "O 66%, Nb 22%"}, {"frequency_cm-1": 251, "symmetry": "Au (∥ b)", "relative_intensity": 10, "raman_active": false, "kinetic_energy": "O 59%, Nb 22%"}, {"frequency_cm-1": 252, "symmetry": "Bu (⊥ b)", "relative_intensity": 32, "raman_active": false, "kinetic_energy": "O 66%"}, {"frequency_cm-1": 255, "symmetry": "Ag", "relative_intensity": null, "raman_active": true, "kinetic_energy": "O 62%, Nb 20%, Sr 16%"}, {"frequency_cm-1": 261, "symmetry": "Au (∥ b)", "relative_intensity": 2, "raman_active": false, "kinetic_energy": "O 64%, Sr 16%"}, {"frequency_cm-1": 263, "symmetry": "Bu (⊥ b)", "relative_intensity": 15, "raman_active": false, "kinetic_energy": "O 85%"}, {"frequency_cm-1": 263, "symmetry": "Ag", "relative_intensity": null, "raman_active": true, "kinetic_energy": "O 76%"}, {"frequency_cm-1": 267, "symmetry": "Au (∥ b)", "relative_intensity": 8, "raman_active": false, "kinetic_energy": "O 91%"}, {"frequency_cm-1": 270, "symmetry": "Bg", "relative_intensity": null, "raman_active": true, "kinetic_energy": "O 68%, Al 22%"}, {"frequency_cm-1": 275, "symmetry": "Ag", "relative_intensity": null, "raman_active": true, "kinetic_energy": "O 71%, Al 19%"}, {"frequency_cm-1": 278, "symmetry": "Au (∥ b)", "relative_intensity": 0, "raman_active": false, "kinetic_energy": "O 59%, Nb 28%"}, {"frequency_cm-1": 289, "symmetry": "Ag", "relative_intensity": null, "raman_active": true, "kinetic_energy": "O 80%"}, {"frequency_cm-1": 291, "symmetry": "Bg", "relative_intensity": null, "raman_active": true, "kinetic_energy": "O 79%, Al 16%"}, {"frequency_cm-1": 297, "symmetry": "Ag", "relative_intensity": null, "raman_active": true, "kinetic_energy": "O 59%, Nb 20%, Al 15%"}, {"frequency_cm-1": 300, "symmetry": "Bu (⊥ b)", "relative_intensity": 23, "raman_active": false, "kinetic_energy": "O 82%"}, {"frequency_cm-1": 306, "symmetry": "Au (∥ b)", "relative_intensity": 0, "raman_active": false, "kinetic_energy": "O 68%, Al 17%"}, {"frequency_cm-1": 315, "symmetry": "Bg", "relative_intensity": null, "raman_active": true, "kinetic_energy": "O 69%, Nb 18%"}, {"frequency_cm-1": 319, "symmetry": "Bg", "relative_intensity": null, "raman_active": true, "kinetic_energy": "O 67%, Nb 21%"}, {"frequency_cm-1": 321, "symmetry": "Bu (⊥ b)", "relative_intensity": 5, "raman_active": false, "kinetic_energy": "O 76%, Nb 17%"}, {"frequency_cm-1": 328, "symmetry": "Bu (⊥ b)", "relative_intensity": 46, "raman_active": false, "kinetic_energy": "O 62%, Nb 30%"}, {"frequency_cm-1": 333, "symmetry": "Bg", "relative_intensity": null, "raman_active": true, "kinetic_energy": "O 75%, Nb 16%"}, {"frequency_cm-1": 341, "symmetry": "Ag", "relative_intensity": null, "raman_active": true, "kinetic_energy": "O 86%"}, {"frequency_cm-1": 346, "symmetry": "Au (∥ b)", "relative_intensity": 0, "raman_active": false, "kinetic_energy": "O 87%"}, {"frequency_cm-1": 348, "symmetry": "Bg", "relative_intensity": null, "raman_active": true, "kinetic_energy": "O 92%"}, {"frequency_cm-1": 351, "symmetry": "Ag", "relative_intensity": null, "raman_active": true, "kinetic_energy": "O 89%"}, {"frequency_cm-1": 351, "symmetry": "Bu (⊥ b)", "relative_intensity": 0, "raman_active": false, "kinetic_energy": "O 91%"}, {"frequency_cm-1": 358, "symmetry": "Bg", "relative_intensity": null, "raman_active": true, "kinetic_energy": "O 76%, Nb 20%"}, {"frequency_cm-1": 359, "symmetry": "Bu (⊥ b)", "relative_intensity": 0, "raman_active": false, "kinetic_energy": "O 73%, Nb 23%"}, {"frequency_cm-1": 368, "symmetry": "Au (∥ b)", "relative_intensity": 0, "raman_active": false, "kinetic_energy": "O 62%, Al 22%"}, {"frequency_cm-1": 374, "symmetry": "Bu (⊥ b)", "relative_intensity": 19, "raman_active": false, "kinetic_energy": "O 67%, Al 24%"}, {"frequency_cm-1": 376, "symmetry": "Ag", "relative_intensity": null, "raman_active": true, "kinetic_energy": "O 90%"}, {"frequency_cm-1": 376, "symmetry": "Au (∥ b)", "relative_intensity": 3, "raman_active": false, "kinetic_energy": "O 89%"}, {"frequency_cm-1": 388, "symmetry": "Bg", "relative_intensity": null, "raman_active": true, "kinetic_energy": "O 91%"}, {"frequency_cm-1": 402, "symmetry": "Ag", "relative_intensity": null, "raman_active": true, "kinetic_energy": "O 88%"}, {"frequency_cm-1": 402, "symmetry": "Au (∥ b)", "relative_intensity": 4, "raman_active": false, "kinetic_energy": "O 89%"}, {"frequency_cm-1": 404, "symmetry": "Bu (⊥ b)", "relative_intensity": 8, "raman_active": false, "kinetic_energy": "O 93%"}, {"frequency_cm-1": 408, "symmetry": "Au (∥ b)", "relative_intensity": 0, "raman_active": false, "kinetic_energy": "O 81%"}, {"frequency_cm-1": 409, "symmetry": "Ag", "relative_intensity": null, "raman_active": true, "kinetic_energy": "O 81%"}, {"frequency_cm-1": 416, "symmetry": "Bg", "relative_intensity": null, "raman_active": true, "kinetic_energy": "O 92%"}, {"frequency_cm-1": 427, "symmetry": "Bu (⊥ b)", "relative_intensity": 0, "raman_active": false, "kinetic_energy": "O 77%, Al 20%"}, {"frequency_cm-1": 434, "symmetry": "Bg", "relative_intensity": null, "raman_active": true, "kinetic_energy": "O 76%, Al 20%"}, {"frequency_cm-1": 435, "symmetry": "Au (∥ b)", "relative_intensity": 6, "raman_active": false, "kinetic_energy": "O 79%, Al 17%"}, {"frequency_cm-1": 437, "symmetry": "Ag", "relative_intensity": null, "raman_active": true, "kinetic_energy": "O 78%, Al 19%"}, {"frequency_cm-1": 437, "symmetry": "Bu (⊥ b)", "relative_intensity": 10, "raman_active": false, "kinetic_energy": "O 82%, Al 17%"}, {"frequency_cm-1": 439, "symmetry": "Bg", "relative_intensity": null, "raman_active": true, "kinetic_energy": "O 93%"}, {"frequency_cm-1": 446, "symmetry": "Bu (⊥ b)", "relative_intensity": 7, "raman_active": false, "kinetic_energy": "O 86%"}, {"frequency_cm-1": 447, "symmetry": "Au (∥ b)", "relative_intensity": 0, "raman_active": false, "kinetic_energy": "O 70%, Al 26%"}, {"frequency_cm-1": 463, "symmetry": "Bu (⊥ b)", "relative_intensity": 7, "raman_active": false, "kinetic_energy": "O 77%, Al 19%"}, {"frequency_cm-1": 475, "symmetry": "Au (∥ b)", "relative_intensity": 0, "raman_active": false, "kinetic_energy": "O 89%"}, {"frequency_cm-1": 476, "symmetry": "Ag", "relative_intensity": null, "raman_active": true, "kinetic_energy": "O 85%"}, {"frequency_cm-1": 476, "symmetry": "Bg", "relative_intensity": null, "raman_active": true, "kinetic_energy": "O 86%"}, {"frequency_cm-1": 479, "symmetry": "Ag", "relative_intensity": null, "raman_active": true, "kinetic_energy": "O 71%, Al 25%"}, {"frequency_cm-1": 483, "symmetry": "Bg", "relative_intensity": null, "raman_active": true, "kinetic_energy": "O 73%, Al 22%"}, {"frequency_cm-1": 527, "symmetry": "Au (∥ b)", "relative_intensity": 46, "raman_active": false, "kinetic_energy": "O 99%"}, {"frequency_cm-1": 527, "symmetry": "Ag", "relative_intensity": null, "raman_active": true, "kinetic_energy": "O 99%"}, {"frequency_cm-1": 551, "symmetry": "Bu (⊥ b)", "relative_intensity": 69, "raman_active": false, "kinetic_energy": "O 93%"}, {"frequency_cm-1": 557, "symmetry": "Bg", "relative_intensity": null, "raman_active": true, "kinetic_energy": "O 93%"}, {"frequency_cm-1": 587, "symmetry": "Bu (⊥ b)", "relative_intensity": 3, "raman_active": false, "kinetic_energy": "O 89%"}, {"frequency_cm-1": 587, "symmetry": "Bg", "relative_intensity": null, "raman_active": true, "kinetic_energy": "O 89%"}, {"frequency_cm-1": 588, "symmetry": "Ag", "relative_intensity": null, "raman_active": true, "kinetic_energy": "O 93%"}, {"frequency_cm-1": 589, "symmetry": "Au (∥ b)", "relative_intensity": 24, "raman_active": false, "kinetic_energy": "O 93%"}, {"frequency_cm-1": 624, "symmetry": "Ag", "relative_intensity": null, "raman_active": true, "kinetic_energy": "O 88%"}, {"frequency_cm-1": 624, "symmetry": "Au (∥ b)", "relative_intensity": 2, "raman_active": false, "kinetic_energy": "O 88%"}, {"frequency_cm-1": 653, "symmetry": "Bu (⊥ b)", "relative_intensity": 100, "raman_active": false, "kinetic_energy": "O 73%, Al 26%", "motion": "stretches Al–O"}, {"frequency_cm-1": 656, "symmetry": "Ag", "relative_intensity": null, "raman_active": true, "kinetic_energy": "O 71%, Al 27%", "motion": "stretches Al–O"}, {"frequency_cm-1": 661, "symmetry": "Bg", "relative_intensity": null, "raman_active": true, "kinetic_energy": "O 71%, Al 27%", "motion": "stretches Al–O"}, {"frequency_cm-1": 666, "symmetry": "Au (∥ b)", "relative_intensity": 6, "raman_active": false, "kinetic_energy": "O 74%, Al 24%", "motion": "stretches Al–O"}, {"frequency_cm-1": 678, "symmetry": "Bu (⊥ b)", "relative_intensity": 38, "raman_active": false, "kinetic_energy": "O 81%"}, {"frequency_cm-1": 690, "symmetry": "Ag", "relative_intensity": null, "raman_active": true, "kinetic_energy": "O 80%, Al 18%", "motion": "stretches Al–O"}, {"frequency_cm-1": 690, "symmetry": "Bg", "relative_intensity": null, "raman_active": true, "kinetic_energy": "O 81%, Al 18%", "motion": "stretches Al–O"}, {"frequency_cm-1": 703, "symmetry": "Au (∥ b)", "relative_intensity": 0, "raman_active": false, "kinetic_energy": "O 92%", "motion": "stretches Al–O"}, {"frequency_cm-1": 709, "symmetry": "Bu (⊥ b)", "relative_intensity": 8, "raman_active": false, "kinetic_energy": "O 92%", "motion": "stretches Al–O"}, {"frequency_cm-1": 718, "symmetry": "Bg", "relative_intensity": null, "raman_active": true, "kinetic_energy": "O 69%, Al 31%", "motion": "stretches Al–O"}, {"frequency_cm-1": 718, "symmetry": "Ag", "relative_intensity": null, "raman_active": true, "kinetic_energy": "O 69%, Al 31%", "motion": "stretches Al–O"}, {"frequency_cm-1": 732, "symmetry": "Au (∥ b)", "relative_intensity": 35, "raman_active": false, "kinetic_energy": "O 60%, Al 40%", "motion": "stretches Al–O"}, {"frequency_cm-1": 733, "symmetry": "Bu (⊥ b)", "relative_intensity": 2, "raman_active": false, "kinetic_energy": "O 63%, Al 36%", "motion": "stretches Al–O"}, {"frequency_cm-1": 754, "symmetry": "Ag", "relative_intensity": null, "raman_active": true, "kinetic_energy": "O 58%, Al 42%", "motion": "stretches Al–O"}, {"frequency_cm-1": 754, "symmetry": "Bg", "relative_intensity": null, "raman_active": true, "kinetic_energy": "O 57%, Al 43%", "motion": "stretches Al–O"}, {"frequency_cm-1": 766, "symmetry": "Bg", "relative_intensity": null, "raman_active": true, "kinetic_energy": "O 84%"}, {"frequency_cm-1": 766, "symmetry": "Bu (⊥ b)", "relative_intensity": 20, "raman_active": false, "kinetic_energy": "O 64%, Al 34%", "motion": "stretches Al–O"}, {"frequency_cm-1": 775, "symmetry": "Au (∥ b)", "relative_intensity": 2, "raman_active": false, "kinetic_energy": "O 62%, Al 37%", "motion": "stretches Al–O"}, {"frequency_cm-1": 800, "symmetry": "Ag", "relative_intensity": null, "raman_active": true, "kinetic_energy": "O 90%"}, {"frequency_cm-1": 802, "symmetry": "Au (∥ b)", "relative_intensity": 0, "raman_active": false, "kinetic_energy": "O 87%"}, {"frequency_cm-1": 814, "symmetry": "Bg", "relative_intensity": null, "raman_active": true, "kinetic_energy": "O 96%"}, {"frequency_cm-1": 815, "symmetry": "Bu (⊥ b)", "relative_intensity": 0, "raman_active": false, "kinetic_energy": "O 95%"}]}, "structure": {"cell": {"a": 7.175, "b": 5.821, "c": 19.715, "beta": 97.55}, "sites": [["Sr", "4e", 0.0019, 0.2499, 0.3651], ["Sr", "4e", 0.2115, 0.2205, 0.5463], ["Sr", "4e", 0.3611, 0.7162, 0.7906], ["Sr", "4e", 0.4738, 0.7516, 0.0966], ["Al", "4e", 0.2321, 0.7163, 0.4428], ["Nb", "4e", 0.1609, 0.2406, 0.7111], ["O", "4e", 0.0026, 0.5108, 0.7442], ["O", "4e", 0.049, 0.7099, 0.8747], ["O", "4e", 0.1604, 0.699, 0.0219], ["O", "4e", 0.2526, 0.0844, 0.9431], ["O", "4e", 0.2885, 0.0333, 0.1617], ["O", "4e", 0.2964, 0.5097, 0.1786], ["O", "4e", 0.3212, 0.2239, 0.2948], ["O", "4e", 0.439, 0.6589, 0.9216]], "relaxed_in": "r²SCAN", "starting_structure": "a calculated one from the Materials Project"}, "ground_state": {"method": "r²SCAN", "program": "dft", "energy_above_hull_meV_per_atom": 5, "magnetic_order": "none"}, "notes_on_the_results": {"notes": ["The Born charges, as means over directions and each element's atoms, are 2.51 for Sr, 2.57 for Al, 6.09 for Nb and −2.34 for O. A line's dipole needn't follow from the mean Born charges, since their principal values run from 2.01 to 2.90 for Sr and from −5.12 to −1.38 for O."]}, "run_times": {"this_property": ["r²SCAN DFPT Γ-point phonons, permittivity and Born charges with their ground state (56 atoms, 12 k-points, further k-points of its own for the field's response): 4.1 min on 16 vCPUs (AMD EPYC)."]}}